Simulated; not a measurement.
{"formula": "HgSiSe3", "space_group": "P-1", "property": "refractive index and optical absorption", "method": {"name": "r²SCAN+rVV10 by independent particles, moved to HSE06's gap, without excitons, local fields, phonons or spin–orbit coupling", "program": "dft", "known_error": "In our tests on 54 crystals with direct gaps over 1.2 eV, it missed the refractive index measured below the gap by 3% on average, while Abbe numbers were about a quarter too high, and absorption near the edge was often only half the measured."}, "notes": ["Local fields would lower the index and the absorption most for light polarised perpendicular to its chains. If p, d or f levels of Hg form a band edge, spin–orbit coupling mixes them, which can brighten a weak or forbidden transition, though not one that parity forbids, and can shrink the spread between polarisations.", "The onsets share the error of HSE06's gap. In our tests on 150 semiconductors to which it gave 1 to 4 eV, HSE06 missed the measured gap by 0.3 eV on average, and was up to about 1 eV too narrow in ionic ones.", "Coordinates of k are in the reciprocal axes of the conventional cell.", "The remaining notes are on the crystal's structure and ground state.", "The gap in r²SCAN+rVV10 is typically 20 to 30% too narrow, by our tests."], "structure": {"cell": {"a": 6.341, "b": 6.575, "c": 7.566, "alpha": 100.86, "beta": 89.78, "gamma": 119.39}, "sites": [["Hg", "2i", 0.1869, 0.3912, 0.3663], ["Si", "2i", 0.4182, 0.8236, 0.8251], ["Se", "2i", 0.0674, 0.4634, 0.7613], ["Se", "2i", 0.363, 0.1467, 0.9202], ["Se", "2i", 0.3677, 0.14, 0.4226]], "relaxed_in": "r²SCAN+rVV10", "starting_structure": "a calculated one from the Alexandria database"}, "values": {"refractive_index_at_long_wavelengths": 2.59, "electronic_permittivity": 6.69, "refractive_index_at_589_nm": 2.81, "refractive_index_at_589_nm_by_polarisation": {"at 51° from c": 2.55, "at 45° from c": 2.83, "at 31° from a": 3.01}, "birefringence_at_long_wavelengths": 0.388, "birefringence_at_589_nm": 0.459, "abbe_number": null, "onset_of_direct_absorption_at_1_per_μm_eV": 2.63, "onset_above_band_gap_eV": 0.37, "onset_of_direct_absorption_at_10_per_μm_eV": 3.13, "direct_absorption_at_589_nm_per_μm": 0, "efficiency_of_an_ideal_solar_cell_0.5_μm_thick_by_direct_absorption_percent": 10.6}, "ground_state": {"method": "r²SCAN+rVV10", "program": "dft", "energy_above_hull_meV_per_atom": 31, "magnetic_order": "none"}, "notes_on_the_results": {"notes": ["Every transition is moved up by 0.61 eV, which makes the least direct gap 2.32 eV, as in HSE06. The band gap in HSE06 is 2.26 eV, and without phonons nothing is absorbed between the two.", "The transition across r²SCAN+rVV10's least direct gap, at a point near k = (−0.14, 0.5, 0.01), is weak: its Kane energy 2|p|²/m is 0.03 eV, as a mean over polarisations. The first transition at that point whose mean Kane energy is 1 eV or more lies 1.87 eV higher.", "Direct absorption that is under 1 per μm, but can still matter in a thick piece, begins at the least direct gap of 2.32 eV.", "Some polarisation reaches 1 per μm at 2.45 eV, and at 2.84 eV all of them do, a spread of 0.39 eV. The first polarisation lies at 27° from c and the last at 36° from b, 82° apart.", "Up to 9 eV, the mean ε₂, smoothed by 0.1 eV, has peaks of 9.0 at 4.3 eV and 8.9 at 6.9 eV.", "The mean index rises by 0.2290 from 656 to 486 nm, for an Abbe number of 7.9, which doesn't count, since the crystal absorbs at or near those wavelengths.", "Sunlight (AM1.5G) offers 9.5 mA/cm² above the band gap of 2.26 eV, of which a film 500 nm thick on a mirror, with no reflection at its front, absorbs 5.9 by direct transitions. With only the radiative loss of a perfect absorber with that gap, a film's efficiency would be 10.6%."]}, "run_times": {"this_property": ["HSE06 single point with band energies (10 atoms, 48 k-points, bands at 7 k-points): 14 s on 16 vCPUs (AMD EPYC).", "r²SCAN+rVV10 single point with independent-particle optics (10 atoms, 75 k-points, 121 bands, k·p interpolation between the k-points): 58 s on 4 vCPUs (AMD EPYC).", "r²SCAN+rVV10 single point with independent-particle optics (10 atoms, 75 k-points, 1 k-point for the optics, 19 empty bands): 8 s on 16 vCPUs (AMD EPYC).", "Together these used 9.7 vCPU-minutes."]}}